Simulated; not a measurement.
{"formula": "YAuPb", "space_group": "F-43m", "property": "plasma frequency and Fermi velocity", "method": {"name": "r²SCAN", "program": "The DFT code and BoltzTraP2 26.3.1", "known_error": "In our tests on 28 metals, its plasma frequencies missed the measured ones by 13% in the median and were mostly too high, most of all in the magnets Fe and FeSn, at 1.7 and 2.6 times the measured."}, "notes": ["BoltzTraP2 interpolated the bands from 1440 irreducible k-points. The sums over the Fermi surface are at 300 K, without spin–orbit coupling. The plasma frequency is Drude's, unscreened. All electrons are taken to have one mean free path λ, which isn't calculated. Correlations that make electrons heavier are left out."], "caution": "Some of these results are doubtful; see the notes after them.", "values": {"plasma_frequency_eV": 0.33, "rms_fermi_velocity_1e5_m_per_s": 2.2, "resistivity_times_mean_free_path_1e-16_ohm_m2": null}, "structure": {"cell": {"a": 6.796}, "sites": [["Y", "4a", 0, 0, 0], ["Au", "4c", 0.25, 0.25, 0.25], ["Pb", "4b", 0.5, 0.5, 0.5]], "relaxed_in": "r²SCAN", "starting_structure": "a measured one from the Crystallography Open Database"}, "ground_state": {"method": "r²SCAN", "program": "dft", "energy_above_hull_meV_per_atom": 0, "magnetic_order": "none"}, "notes_on_the_results": {"notes": ["On their own k-mesh, these sums have 0.022 states per eV and atom at the Fermi level.", "The resistivity times λ is 1100 × 10⁻¹⁶ Ω m² in all directions. A product of over 999 isn't given as a value, since it is only rough, and the k-mesh's noise can make it far too low.", "In this method it has few carriers, whose number rests on a slight overlap of the bands, so these figures are only rough.", "The remaining notes are on the crystal's structure and ground state.", "The ground state's bands, in r²SCAN, touch or overlap only slightly, and that functional can close a real gap.", "Spin–orbit coupling takes the ground state's density of states at the Fermi level from 0.03 to 0.07 per eV per atom."]}, "run_times": {"this_property": ["r²SCAN single point with band energies, 8 runs (3 atoms, 8×8×8 k-mesh): from 7 s (bands at 45 k-points) to 16 s (bands at 320 k-points) on 4 vCPUs (AMD EPYC), summing to 1.7 min.", "r²SCAN single point with band energies (3 atoms, 8×8×8 k-mesh, bands at 1,440 k-points): 17 s on 16 vCPUs (AMD EPYC).", "BoltzTraP2, band interpolation and Boltzmann transport, 5 runs (3 atoms, 4 bands): from 4 s (220 irreducible k-points) to 30 s (1,440 irreducible k-points) on 4 vCPUs (AMD EPYC), summing to 55 s.", "Together these used 15 vCPU-minutes."]}}